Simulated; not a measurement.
{"formula": "Sc2In4O9", "space_group": "P-3c1", "property": "point defect", "of": {"defect": "Sc on In's site", "site": ["In", "4d", "1/3", "2/3", 0.3096]}, "method": {"name": "r²SCAN supercell at one k-point, searched from several starting structures in PBEsol, corrected for its size, and set against HSE06's band edges", "program": "VASP 6.6.1, with our DFT code for the band edges and the permittivity, and pydefect 0.10.1 for the correction", "known_error": "This sort of defect wasn't checked systematically, but donors' levels deeper than 0.1 eV were 0.4 eV from measured ones on average, and anion vacancies' 0.6 eV; formation energies were 0.5 eV off for Schottky and Frenkel pairs, nearly all in halides, and a like calculation of neutral oxygen vacancies was 0.8 eV off."}, "notes": ["Where Sc has a partly filled d or f shell, its levels are less sure, since r²SCAN misplaces such a shell.", "An electron that might trap itself beside it wasn't sought. Only the nearest neighbours are listed, so longer bonds may be left out. HSE06 often makes so wide a gap too narrow, by a few tenths of an eV or, in the widest, by over 2 eV, so levels may lie further from one edge or both than is given, and one just inside the true gap may be missed. The edges' error also passes into the formation energies of charged states, and of those with a shallow or localised carrier.", "The remaining notes are on the crystal's structure and ground state.", "The gap in r²SCAN is typically 20 to 30% too narrow, by our tests."], "caution": "Some of these results are doubtful; see the notes after them.", "values": {"host_band_gap_eV": 4.01, "stable_charges": [0], "transition_levels": [], "formation_energy_with_fermi_level_at_valence_band_top_eV": {"0": -0.06}, "formation_energy_with_fermi_level_in_mid_gap_eV": -0.06, "growth_for_these_energies": {"favours_the_defect": "most", "chemical_potentials_from_elements_at_0_K_eV": {"Sc": -5.02, "In": 0.0}, "in_equilibrium_with": ["the phases into which the crystal would decompose, in its place", "solid In₂O₃ from the Materials Project", "solid Sc₂O₃ from the Materials Project"]}}, "structure": {"cell": {"a": 5.441, "c": 14.524}, "sites": [["Sc", "4c", 0, 0, 0.1448], ["In", "4d", "1/3", "2/3", 0.0233], ["In", "4d", "1/3", "2/3", 0.3096], ["O", "6f", 0.2903, 0, 0.25], ["O", "12g", 0.0359, 0.3604, 0.9161]], "relaxed_in": "r²SCAN", "starting_structure": "a calculated one from the Alexandria database"}, "ground_state": {"method": "r²SCAN", "program": "our DFT code", "energy_above_hull_meV_per_atom": 41, "magnetic_order": "none"}, "notes_on_the_results": {"notes": ["Charges from +2 to −2 were calculated, in a supercell of 120 atoms whose images lie 10.9 Å apart. There, at one mean-value k-point, away from Γ, VASP relaxed 17 defect structures with PBEsol, and then, with r²SCAN, the best at each charge that the defect held. A relaxation stops, often at its first step in the second functional, once it is predicted to gain under 4 meV more in the first or 8 meV in the second, and that gain is counted. One that runs out of steps may have up to 50 meV left. The size correction (after Kumagai and Oba) uses a static permittivity of 13.3 to 15.8 by axis. Of two sites it is on the one that is lowest at a charge of 0, by 0.21 eV in PBEsol. Its other charges were started only there, and on another site its levels may differ.", "Aligned by the mean electrostatic potential, HSE06's valence-band top lies 0.71 eV below r²SCAN's, and its conduction-band bottom 0.23 eV above r²SCAN's, whose gap is 3.07 eV with the supercell's settings. Unless it is said below, a deep level stays put while those edges move, so its depth changes by that edge's shift.", "At a charge of 0, it has 6 O at 2.08 to 2.21 Å, where In had 6 O at 2.13 to 2.26 Å. At a charge of +1 the defect has the localised hole. 69% of its orbital is on one O, with 6% on another O nearby. The first O's 3 bonds to Sc, of 2.08 to 2.23 Å, lengthen by between 0.10 and 0.20 Å, and its bond to In, of 2.14 Å, lengthens by 0.06 Å.", "At a charge of +2 it or the atoms near it can rearrange, but the best such structure that was found misses being stable by 0.69 eV where it comes nearest: it has 6 O at 1.99 to 2.26 Å, where In had 6 O at 2.13 to 2.26 Å, and lies 0.4 Å off the site, and one O atom has moved 0.8 Å off its site, and two O have formed a bond of 1.57 Å.", "These energies put the crystal 41 meV per atom above its competing phases of other formulas, so it is taken as level with them, which narrows the chemical potentials' range or fixes them.", "The following capture's numbers are only for information, and aren't settled, since the energy of one of its two charges isn't. At a charge of +1 the defect can capture an electron from the conduction-band bottom, which frees 3.68 eV. The atoms then move, by 2.4 amu^½ Å in mass-weighted distance, and give 0.97 eV to phonons, so the emission peaks at 2.71 eV. Of that relaxation, 0.24 eV is the correction for the cell's size, mostly for the ions' polarisation beyond it. The motion and its forces are only those within the cell. By the forces that set off that motion, the phonons' mean energy is 52 meV, and so the Huang–Rhys factor is 18. That makes the band 0.53 eV wide at half its height in the cold, and 0.61 eV at 300 K. The two states' parabolas cross 1.9 eV up, which is the classical barrier to capture without light. Any error in HSE06's gap passes into these energies.", "A hole traps itself beside it by 0.33 eV, and in the perfect crystal by 0.29 eV, so the defect hardly binds it, and the energy and levels at a charge of +1 aren't counted.", "These numbers aren't settled, and are only for information. With the Fermi level at the valence-band top, the formation energy came out at 0.29 eV at a charge of +2 and −0.39 eV at +1. A localised carrier's energy is from an orbital of the distorted cell without it, and moves with its band edge from r²SCAN to HSE06. Counted from the valence-band top, the runs put the level (+1/0) at 0.33 eV.", "O₂ is taken as no richer than at 1000 K and 1 bar, and all else is at 0 K. When neutral it costs about nothing, so it mixes freely with the host."]}, "run_times": {"this_property": ["Our DFT code, r²SCAN single point (30 atoms, 36 k-points): 14 s on 4 vCPUs (Intel Xeon).", "Our DFT code, HSE06 single point with band energies (30 atoms, 36 k-points, bands at 2 k-points): 3.5 min on 16 vCPUs (Intel Xeon).", "Our DFT code, r²SCAN single point with band energies (30 atoms, 54 k-points, bands at 4 k-points): 11 s on 4 vCPUs (Intel Xeon 6975P-C).", "Our DFT code, r²SCAN DFPT Γ-point phonons, permittivity and Born charges with their ground state (30 atoms, 36 k-points, further k-points of its own for the field's response): 2.0 min on 16 vCPUs (Intel Xeon).", "pydefect, finite-size charge corrections, 18 runs: 2 to 7 s each on 4 vCPUs (AMD EPYC), summing to 50 s.", "Its runs, timed or not, include those on the perfect crystal, and any on an element, but not those behind its hull of competing phases."]}}